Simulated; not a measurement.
{"formula": "TlYS2", "space_group": "R-3m", "property": "Seebeck coefficient against doping and temperature", "of": {"carriers": "holes"}, "method": {"name": "Boltzmann equation at a constant relaxation time, on HSE06's bands with spin–orbit coupling, as our own script fitted them to its levels and r²SCAN's", "program": "The DFT code and BoltzTraP2 26.3.1", "known_error": "In our only tests with gaps over 1 eV in r²SCAN, on three oxides and TiCoSb, whose gaps reach 2.2 eV, it fell short of all 14 measured coefficients, typically by a third."}, "notes": ["BoltzTraP2 interpolated the bands from 190 k-points that symmetry leaves distinct, and misses further points near the edges by about 1 meV.", "Each mass is that of one parabolic band with as many holes and the same conductivity or Seebeck coefficient.", "The values without an axis are for grains of all orientations side by side.", "While one sign of carrier conducts, the coefficient depends on how the relaxation time changes with energy, and not on its length. The second set of values has scattering in proportion to the density of states, which in doped crystals missed measurements by more, nearly always falling short, and sometimes had the wrong sign.", "The highest power factor is sought among the dopings of 10¹⁷ to 10²¹ per cm³ that give the coefficient the carriers' own sign, and leave the Fermi level within 0.5 eV of the gap.", "Doping only moves the Fermi level in the static crystal's bands, which is crude at 10²¹ per cm³. Phonon drag and polarons are left out, and whether the crystal can be so doped or so heated isn't calculated.", "The remaining notes are on the crystal's structure and ground state.", "The gap in r²SCAN+rVV10 is typically 20 to 30% too narrow, by our tests.", "With spin–orbit coupling a gap in r²SCAN+rVV10 is usually too narrow, so it needn't be nearer the real one than the gap without."], "caution": "Some of these results are doubtful; see the notes after them.", "structure": {"cell": {"a": 3.994, "c": 22.37}, "sites": [["Tl", "3a", 0, 0, 0], ["Y", "3b", 0, 0, 0.5], ["S", "6c", 0, 0, 0.2334]], "relaxed_in": "r²SCAN+rVV10", "starting_structure": "a calculated one from the Materials Project"}, "values": {"net_doping_per_cm3": [1e+18, 1e+19, 1e+20, 1e+21], "seebeck_coefficient_microvolt_per_K": {"300 K": [365, 179, 54, null], "600 K": [458, 264, 103, null], "900 K": [514, 319, 144, null]}, "seebeck_coefficient_with_scattering_by_density_of_states_microvolt_per_K": {"300 K": [314, 135, 28, null], "600 K": [403, 211, 60, null], "900 K": [455, 260, 90, null]}, "seebeck_coefficient_by_axis_microvolt_per_K": {"a": {"300 K": [367, 181, 57, null], "600 K": [462, 268, 108, null], "900 K": [521, 325, 151, null]}, "c": {"300 K": [364, 178, 52, null], "600 K": [455, 261, 99, null], "900 K": [510, 314, 138, null]}}, "conductivity_over_relaxation_time_1e18_per_ohm_m_s": {"300 K": [0.084, 0.83, 7.2, null], "600 K": [0.079, 0.78, 7.0, null], "900 K": [0.073, 0.73, 6.7, null]}, "conductivity_over_relaxation_time_by_axis_1e18_per_ohm_m_s": {"a": {"300 K": [0.051, 0.5, 4.6, null], "600 K": [0.049, 0.48, 4.5, null], "900 K": [0.047, 0.46, 4.4, null]}, "c": {"300 K": [0.15, 1.5, 12, null], "600 K": [0.14, 1.4, 12, null], "900 K": [0.13, 1.3, 11, null]}}, "fermi_level_below_the_valence_band_top_eV": {"300 K": [-0.04, 0.03, 0.19, null], "600 K": [-0.15, -0.02, 0.18, null], "900 K": [-0.27, -0.09, 0.15, null]}, "conductivity_mass_in_electron_masses": {"300 K": [0.33, 0.34, 0.39, null], "600 K": [0.36, 0.36, 0.4, null], "900 K": [0.38, 0.39, 0.42, null]}, "seebeck_mass_in_electron_masses": {"300 K": [0.37, 0.37, 0.39, null], "600 K": [0.38, 0.38, 0.4, null], "900 K": [0.39, 0.39, 0.41, null]}, "highest_power_factor_over_relaxation_time_1e10_W_per_m_K2_s": {"300 K": 2.8, "600 K": 7.6, "900 K": 14}, "doping_at_that_power_factor_per_cm3": {"300 K": 2e+19, "600 K": 6e+19, "900 K": 1e+20}, "seebeck_coefficient_at_that_power_factor_microvolt_per_K": {"300 K": 136, "600 K": 134, "900 K": 132}, "gap_of_these_bands_eV": 1.93}, "ground_state": {"method": "r²SCAN+rVV10", "program": "dft", "energy_above_hull_meV_per_atom": 0, "magnetic_order": "none"}, "notes_on_the_results": {"notes": ["The bands are r²SCAN's, corrected by a fit to HSE06's own levels at 58 k-points. Near the edges the fit misses a point that is left out of it by about 2 meV, on average.", "The bands have a gap of 1.93 eV, against a gap of 1.64 eV in r²SCAN with spin–orbit coupling.", "Within 0.3 eV of their top, the valence bands have maxima at the zone-boundary point k = (0, 0, 1.5) (one valley). Here k is in the reciprocal axes of the conventional cell. Valleys with a barrier of under 15 meV between them count as one.", "A null Seebeck coefficient at one doping is where the Fermi level would lie over 0.5 eV beyond the gap, which wasn't calculated.", "The remaining notes are on the crystal's structure and ground state.", "An estimate puts this formula's other structure higher. It rests on a stored DFT result in the DFT code's r²SCAN, shifted by a fit to the scale of the DFT code's r²SCAN+rVV10. Only the shift depends on a structure that a learned potential relaxed."]}, "run_times": {"this_property": ["r²SCAN single point, 2 runs (4 atoms): 3 s (100 k-points) and 6 s (400 k-points) on 4 vCPUs (AMD EPYC).", "r²SCAN single point with band energies, 3 runs (4 atoms, 100 k-points): from 5 s (bands at 19 k-points) to 7 s (bands at 80 k-points) on 4 vCPUs (AMD EPYC), summing to 18 s.", "r²SCAN+SOC single point with band energies, 5 runs (4 atoms, 100 k-points): from 7 s (bands at 10 k-points) to 11 s (bands at 50 k-points) on 4 vCPUs (Intel Xeon), summing to 45 s.", "r²SCAN+SOC single point with band energies (4 atoms, 100 k-points, bands at 127 k-points): 8 s on 16 vCPUs (AMD EPYC).", "Gaussian-process model of a hybrid's correction to the bands, 3 runs: 1 s each on 4 vCPUs (AMD EPYC), summing to 3 s.", "HSE06+SOC single point with band energies, 2 runs (4 atoms, 50 k-points, light settings): 32 s (bands at 28 k-points) and 47 s (bands at 20 k-points) on 16 vCPUs.", "BoltzTraP2, band interpolation and Boltzmann transport (4 atoms, 3 bands, 190 irreducible k-points): 12 s on 4 vCPUs (AMD EPYC).", "BoltzTraP2, band interpolation and search for valleys (4 atoms, 3 bands, 190 irreducible k-points): 8 s on 4 vCPUs (AMD EPYC).", "Together these used 30 vCPU-minutes."]}}